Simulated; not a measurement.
{"formula": "Na3Cu3Sb2", "space_group": "R-3m", "property": "relaxed structure and formation energy", "method": {"name": "r²SCAN", "program": "dft", "known_error": "On compounds other than oxides and halides in our tests, it missed measured formation enthalpies by 0.06 eV per atom and volumes by 1.6% on average. Its competing phases and elements may have used any of our builds. Put on one zero, their energies agreed within 0.13 meV per atom in nine of ten, but about one magnetic run in fifty ended in another state."}, "notes": ["A learned potential took the relaxation's first steps, and DFT finished it. No distortion of lower symmetry was looked for, except any that an order of spins or orbitals brings, so the crystal may be unstable against one.", "The values with spin–orbit coupling rest on a further run, with no atom moved. All the others leave it out.", "The hull is built from a list of measured and predicted phases of these elements, in the same method. Most of those were relaxed by a learned potential and then loosely by DFT, which in a few left the potential's cell as it was.", "In our tests the cohesive energies of 22 transition metals missed by 0.4 eV per atom on average, and a compound carries its elements' errors in proportion.", "A label such as Na1 counts that element's sites, in the structure's order.", "The formation energy is relative to bcc Na, fcc Cu and rhombohedral Sb.", "Our list of phases has no other structure of this formula, so none was compared.", "With spin–orbit coupling a gap in r²SCAN is usually too narrow, so it needn't be nearer the real one than the gap without."], "caution": "Some of these results are doubtful; see the notes after them.", "values": {"formation_energy_eV_per_atom": -0.269, "energy_above_hull_meV_per_atom": 46, "cohesive_energy_eV_per_atom": 2.77, "band_gap_eV": 0.5, "gap_is_direct": false, "least_direct_gap_eV": 0.71, "density_g_per_cm3": 4.7, "volume_Å3_per_atom": 22.24, "magnetic_order": "none", "formation_energy_with_spin_orbit_eV_per_atom": -0.268, "band_gap_with_spin_orbit_eV": 0.39, "least_direct_gap_with_spin_orbit_eV": 0.6, "dimensions_of_bonding": 3, "is_polar": false, "nearest_neighbours_Å": {"Cu–Sb": 2.53, "Na–Sb": 3.11}, "neighbours": {"Na1": "6 Sb at 3.47 Å, 6 Na at 3.58 Å and 6 Cu at 3.88 Å", "Na2": "4 Sb (3 at 3.11 and 1 at 3.34 Å), 6 Cu at 3.22 Å and 4 Na (1 at 3.54 and 3 at 3.58 Å)", "Cu": "2 Sb at 2.53 Å, 4 Cu at 2.69 Å and 6 Na (4 at 3.22 and 2 at 3.88 Å)", "Sb": "3 Cu at 2.53 Å and 7 Na (3 at 3.11, 1 at 3.34 and 3 at 3.47 Å)"}, "lowest_mixture_of_other_formulas": [{"formula": "NaSb", "space_group": "P2_1/c", "share_of_atoms": 0.375, "formation_energy_eV_per_atom": -0.456, "structure_is_from": "the Materials Project"}, {"formula": "Cu", "share_of_atoms": 0.375}, {"formula": "Na3Sb", "space_group": "P6_3/mmc", "share_of_atoms": 0.25, "formation_energy_eV_per_atom": -0.577, "structure_is_from": "the Materials Project"}], "energy_above_that_mixture_meV_per_atom": 46}, "structure": {"cell": {"a": 5.375, "c": 21.334}, "sites": [["Na", "3a", 0, 0, 0], ["Na", "6c", 0, 0, 0.417], ["Cu", "9d", 0.5, 0, 0.5], ["Sb", "6c", 0, 0, 0.2605]], "relaxed_in": "r²SCAN", "before_relaxation": {"source": "a calculated one from the Open Quantum Materials Database", "space_group": "R-3m", "cell": {"a": 5.409, "c": 21.093}, "sites": [["Na", "3a", 0, 0, 0], ["Na", "6c", 0, 0, 0.4196], ["Cu", "9d", 0.5, 0, 0.5], ["Sb", "6c", 0, 0, 0.263]]}}, "notes_on_the_results": {"notes": ["With a gap as narrow as this crystal's, r²SCAN can put the wrong valley lowest, as it does in Ge.", "The relaxed crystal is itself among the listed phases, one from OQMD.", "No moments survive from a start with parallel spins.", "The band gap is indirect, from the zone-boundary point k = (0, 0, 1.5) to the zone-boundary point k = (0, 0.5, 1). The least direct gap lies at a point near k = (0, 0, 1.07). Here k is in the reciprocal axes of the conventional cell.", "In r²SCAN, a gap as narrow as this crystal's is often half the real one, or less."]}, "run_times": {"relaxation_and_ground_state": ["The learned potential PET-MAD, first guess at the structure, which DFT may not use (8 atoms): 11 s on 4 vCPUs (AMD EPYC).", "r²SCAN single point, 4 runs (8 atoms): from 6 s (108 k-points) to 16 s (108 k-points, spin-polarised) on 4 vCPUs (Intel Xeon), summing to 48 s.", "r²SCAN relaxation (8 atoms, 108 k-points, 5 steps): 15 s on 4 vCPUs (Intel Xeon).", "r²SCAN single point with band energies, 6 runs (8 atoms, 196 k-points): from 9 s (bands at 7 k-points) to 26 s (bands at 91 k-points) on 4 vCPUs (Intel Xeon), summing to 87 s.", "r²SCAN+SOC single point with band energies, 2 runs (8 atoms, 108 k-points): 5 s (with a search for the band edges over many further k-points) and 15 s (bands at 9 k-points) on 16 vCPUs.", "Together these used 16 vCPU-minutes."]}}